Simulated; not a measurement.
{"formula": "C8H16Ba2O14", "space_group": "P-1", "property": "spin–orbit splittings at the band edges", "method": {"name": "r²SCAN with spin–orbit coupling", "program": "dft", "known_error": "In our tests on 11 semiconductors with no atom heavier than tellurium, r²SCAN's split-off energies were typically 5% under the measured ones (in Carrier and Wei, arXiv:cond-mat/0403409), while its gaps are usually too narrow, and its spin splittings have had only one test against measurement (Sakano et al., arXiv:1205.3005)."}, "notes": ["The bands, and so the gap, were made self-consistent with spin–orbit coupling, with no atom moved.", "The crystal has an inversion, which with time reversal keeps every level twofold, so no band's spins are split.", "Coordinates of k are in the reciprocal axes of the conventional cell.", "The remaining notes are on the crystal's structure and ground state.", "The gap in r²SCAN+rVV10 is typically 20 to 30% too narrow, by our tests."], "values": {"r²SCAN_gap_without_the_coupling_eV": 5.01, "r²SCAN_gap_with_the_coupling_eV": 5.01, "valence_top_at": "zone-boundary point k = (−0.5, 0.5, 0.5)", "conduction_bottom_at": "zone-boundary point k = (−0.5, 0.5, 0.5)", "valence_spin_splitting_meV": 0, "valence_spin_splitting_coefficient_α_eV_Å": 0, "conduction_spin_splitting_meV": 0, "conduction_spin_splitting_coefficient_α_eV_Å": 0}, "structure": {"cell": {"a": 6.256, "b": 7.873, "c": 8.888, "alpha": 104.29, "beta": 103.46, "gamma": 106.18}, "sites": [["Ba", "2i", 0.1492, 0.2654, 0.4223], ["H", "2i", 0.1867, 0.7239, 0.9758], ["H", "2i", 0.1842, 0.145, 0.8334], ["H", "2i", 0.2215, 0.3791, 0.0557], ["H", "2i", 0.2353, 0.0638, 0.9746], ["H", "2i", 0.2734, 0.8965, 0.4221], ["H", "2i", 0.3704, 0.0398, 0.6004], ["H", "2i", 0.3884, 0.0173, 0.2026], ["H", "2i", 0.4497, 0.7764, 0.7615], ["C", "2i", 0.1107, 0.5715, 0.9376], ["C", "2i", 0.1605, 0.4967, 0.081], ["C", "2i", 0.1678, 0.4879, 0.7864], ["C", "2i", 0.3185, 0.6394, 0.2459], ["O", "2i", 0.1648, 0.027, 0.856], ["O", "2i", 0.1736, 0.5782, 0.6853], ["O", "2i", 0.1979, 0.334, 0.7606], ["O", "2i", 0.2232, 0.9589, 0.51], ["O", "2i", 0.3718, 0.8117, 0.2611], ["O", "2i", 0.3857, 0.1403, 0.2016], ["O", "2i", 0.3797, 0.5809, 0.3624]], "relaxed_in": "r²SCAN+rVV10", "starting_structure": "a measured one from the Crystallography Open Database"}, "ground_state": {"method": "r²SCAN+rVV10", "program": "dft", "energy_above_hull_meV_per_atom": 88, "magnetic_order": "none"}, "notes_on_the_results": {"notes": ["Without the coupling, neither edge is a threefold level that lies clear of the other bands, so no split-off energy is given."]}, "run_times": {"this_property": ["r²SCAN single point, 2 runs (40 atoms): 8 s (36 k-points) and 13 s (120 k-points) on 16 vCPUs (AMD EPYC).", "r²SCAN single point with band energies, 3 runs (40 atoms, 36 k-points): from 8 s (bands at 15 k-points) to 14 s (bands at 46 k-points) on 16 vCPUs (AMD EPYC), summing to 35 s.", "r²SCAN+SOC single point with band energies (40 atoms, 36 k-points, with a search for the band edges over many further k-points): 29 s on 16 vCPUs (AMD EPYC).", "Together these used 23 vCPU-minutes."]}}